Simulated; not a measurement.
{"film": "amorphous InGaZnO₄ of low density (4.75 g/cm³)", "defect": "a doubly ionised oxygen vacancy", "series": "Oxygen vacancies in whole cells of amorphous In–Ga–Zn oxides, from film to film", "method": "Plane-wave PAW DFT in our DFT code, at the one k-point (¼, ¼, ¼) and at the film's own fixed lattice. r²SCAN found the structures, with the middle of a smooth cutoff at 330 eV in the searches and then at 540 eV. HSE06, DD-PBE0 and HISS are single points at those structures, at 510 eV. DD-PBE0 has 1/ε∞ = 0.337 of exact exchange, by the film's calculated ε∞, and HISS is a double range-separated hybrid. An even number of electrons was relaxed without spin, and then tested for a lower magnetic state in r²SCAN, but not in the hybrids. \"HSE06, relaxed\" has each structure converged again in HSE06. The search alone was at the k-point (½, ½, ½). A site is named by the metals about its O in the perfect film. A vacancy's site is the O's place that is left over when all O are matched to those by the least movement. The vacancy was relaxed at every O, and again with each near O halfway into it. Further starts came from a learned potential, which relaxed nine hard shakes at every O, and annealed the 16 lowest sites for 16 ps at up to 900 K. The neutral vacancy was relaxed at every O and about the lowest ionised forms, with metals drawn together, but had no anneal of its own, which may raise the level. A neutral form counts only if it keeps its electrons, though one that gives them to the conduction band may lie lower. A minimum or a hop wasn't kept if its atoms that move over 0.5 Å (16 or more, for a neutral form) form a chain across the cell, and so join their own images. A glass can relax for good when it's disturbed. So at low or limiting minima the defect was undone and the film relaxed, and any gain of over 0.05 eV was added back there, and at each minimum that is nearer to that film than to the first. That test can miss a gain, so a low site may still owe some of its depth to one. It can also find a gain that a form hadn't taken, which puts that form too high. A vacancy's O was put back in its own place and in other holes, 24 of them for the lowest sites. A minimum's chain across the cell was counted from the first film. But once the search had ended, up to two refused minima of charge +2 were tested further, if they lay over 0.05 eV under the lowest and had no chain as counted from a film that had relaxed for good. Each was kept if it stayed that low after more tests for a gain, and also after allowing for its change against plain vacancies in a cell four times as large. A gain that those tests found was also added back at any kept minimum that is nearer to its film than to every earlier one. The table's energies are r²SCAN single points at 540 eV on the search's structures. An O's lowest minimum may also be one that the search for hops came upon, and the low sites were searched hardest. The cell's lowest were relaxed again at 540 eV. A linear fit of ours, of the hybrids' energies to interatomic distances, then picked any further minima of charge +2 that a hybrid might put under the lowest, and up to three of those were converged too. One was passed over if it lay in another relaxed film, or if its own or a neighbour's undoing showed a gain in r²SCAN, or by that fit one of over half its depth in a hybrid. No value is the fit's. A formation energy has the Fermi level at the same method's conduction edge, with the atoms at rest, counts O from ½O₂ and H from ½H₂, and has Kumagai and Oba's correction for a charge's images, as the mean over the cell's converged structures at that charge. The level is the Fermi level at which the lowest forms that were found at the two charges tie, wherever they lie in the cell. It's counted from that edge, so one in the gap is negative. Lengths, charges and harmonic wavenumbers are r²SCAN's. In, Ga and Zn count as bonded to O within 2.65, 2.35 and 2.5 Å, and to H within 2.45, 2.2 and 2.25. A bond to O is broken or made if it passes that by 0.15 Å on both sides.", "film's_making": "The film is modelled by 8 cubic, periodic and stoichiometric cells of 168 atoms, with no surface and no hydrogen of their own. A learned potential cooled each from a melt, at 10 K/ps from 1,900 to 700 K, in a swollen box that it then released, which left it less dense, with wider voids. r²SCAN relaxed the cells to zero pressure, though a cube keeps a shear stress of about 1 GPa, and aged them: it put a vacancy (neutral, and +2) or a proton at each O, or a hydride beside each metal atom, relaxed, undid that and relaxed again, and kept any form that was over 0.04 eV lower with no O–O or metal–metal bond. A wider search can still find lower ones. A sputtered or ALD film isn't made so, and its structure may differ.", "known_errors": "In six cells of different compositions, r²SCAN's search for the ionised vacancy went on with more starts at every O, about 65% more hops and a longer anneal at 1,000 K, which lowered the lowest site in two, by 0.05 and 0.15 eV (2 and 10% of the long-range barrier). None of those cells was of lowered density. A minimum that is nearer to several relaxed films than to the first takes the greatest of their gains, which may be too much. At the search's own sites every method takes r²SCAN's gain, which the lowest has in about a third of the cells. Some of a site's depth in a hybrid may be a gain of the film's that r²SCAN lacks. The remaining tests were of defects at single sites in such films. Forms in five compositions were relaxed again in cells eight times as large, in r²SCAN at the lower cutoff and with no new search. Some bare vacancies then gave their electrons to the band, and fell by 0.4 to 1.5 eV (30% of r²SCAN's gap or more), so the small cell can hold forms that a film wouldn't. They were all three neutral ones whose filled level lay within 0.3 eV of the conduction edge, three of 13 from there to 0.7, and seven of nine at +1 within 0.6, but none of 13 deeper forms. With electrons kept at the defect, 39 levels moved by 0.05 eV (root mean square; 4% of that gap), and 81 formation energies by 0.06, but 20 others, in which more than five atoms move over 0.5 Å, by 0.18 (15%). At the same structures, 16 r²SCAN levels differed in VASP by 0.04 eV, and 40 formation energies by 0.07 (root mean squares; 3 and 5% of the gap). From each method's conduction edge, 29 levels lay on average 0.57 eV higher in r²SCAN than in the RPA with G₀W₀'s edge, and 0.40 higher in HSE06 (19 and 14% of G₀W₀'s gap). DD-PBE0's and HISS's differed from the RPA's by 2 and 5% of it (root mean squares), though their gaps are 17% wider.", "lab_check": "We found no measured thermodynamic level or formation energy of this defect in an amorphous film, so those and their trends with composition are unchecked. In crystalline ZnO, each method makes the vacancy deep, with no stable +1 charge, as is observed. Its filled level's depth there was 32% (1.0 eV) less than its absorption peak's energy in HSE06, which misses our bar of 0.8 eV, and 9 to 11% less in DD-PBE0 and HISS. With no bar set, 53 neutral vacancies' filled levels in amorphous InGaZnO₄ were compared with the mean optical depths of states in two sorts of transistor, which were put down to vacancies only by comparison with DFT. On average HSE06's were 17 and 31% too shallow, DD-PBE0's 36 and 13% too deep, and HISS's within 15%. HSE06's gap of amorphous InGaZnO₄ is 21% under measured ones, and DD-PBE0's and HISS's are 8 to 9% over.", "cell": {"name": "cell 8", "atoms": "In24 Ga24 Zn24 O96", "side_Å": 13.98, "film's_density_g/cm³": 4.75, "defects_per_cm³": "4e+20"}, "table_in_r²SCAN": {"columns": "the O that was taken out and its metals; after a plain relaxation, the O whose place is vacant, the furthest move of an atom in Å and the energy; and the energy of the lowest minimum that was found with the first O's place vacant. Energies are in eV, over the table's lowest.", "rows": ["72 InGaZn 72 1.9 1.13 1.13", "73 In2GaZn 73 1.6 1.38 1.38", "74 InGaZn 74 1.4 0.93 0.62", "75 In2Ga 75 1.3 2.20 2.20", "76 In2Ga 76 1.0 1.75 1.75", "77 In2Zn 77 0.9 1.74 0.74", "78 InGa2 78 0.7 2.59 2.59", "79 In3 79 1.1 1.52 1.52", "80 In2GaZn 142 2.5 1.30 none", "81 Ga2Zn 81 1.2 2.47 2.00", "82 GaZn2 82 1.2 0.96 0.43", "83 InGaZn2 83 0.9 0.40 0.40", "84 InGaZn 84 1.5 2.41 2.41", "85 InGaZn 85 0.7 3.49 3.49", "86 InGaZn2 86 0.8 1.30 1.11", "87 InGa2 158 1.9 1.75 none", "88 In2Zn2 88 0.7 1.92 1.65", "89 GaZn2 89 1.5 1.62 1.61", "90 InGaZn2 90 0.6 1.89 1.89", "91 In2Ga 91 1.5 2.62 2.62", "92 InGaZn 92 1.1 3.03 3.03", "93 InGaZn 93 0.4 2.33 1.21", "94 GaZn2 94 0.9 2.05 2.03", "95 GaZn2 95 0.9 2.06 0.87", "96 Ga3 96 1.3 1.00 0.65", "97 InZn2 97 0.6 1.12 0.98", "98 In2Zn 98 1.0 2.01 2.01", "99 In2Ga 133 1.7 0.88 1.16", "100 InGaZn2 100 1.5 1.14 0.61", "101 In2Ga 101 0.6 2.82 2.21", "102 InGa2 119 2.0 0.79 1.81", "103 In2Ga 103 1.3 1.74 1.74", "104 In3Zn 133 2.5 0.37 1.99", "105 InGa2 105 1.1 2.10 1.97", "106 InGaZn 106 1.4 1.97 1.88", "107 In3Zn 107 0.8 2.38 2.38", "108 Ga3 108 1.6 1.96 1.29", "109 InGaZn 109 1.4 2.16 2.16", "110 InGa2 110 0.8 2.03 1.05", "111 InGaZn 111 1.3 3.10 3.10", "112 In2Zn 112 0.6 1.47 0.47", "113 In2Zn 113 1.3 0.71 0.43", "114 InGa2 114 1.3 2.46 1.45", "115 InZn3 115 1.1 1.78 1.64", "116 InGaZn 116 0.8 2.09 1.64", "117 In2Ga 117 0.9 1.88 1.87", "118 InGaZn 118 1.1 0.83 0.49", "119 InGaZn 119 1.1 0.78 0.19", "120 In2Zn2 120 1.1 1.23 1.23", "121 In2Ga 121 0.6 2.29 1.79", "122 Ga2Zn2 122 1.4 2.19 2.07", "124 GaZn2 124 1.2 1.55 1.20", "125 InGaZn2 125 0.9 1.68 1.68", "126 InGaZn 126 0.8 2.36 1.65", "127 In2Ga 127 1.2 1.83 1.23", "128 Ga2Zn 128 1.3 2.06 1.93", "129 GaZn2 129 0.8 1.49 1.06", "130 Ga2Zn 130 1.3 1.18 1.05", "131 InGaZn 131 0.9 2.45 2.10", "132 InGaZn2 132 1.2 2.31 1.30", "133 In2Zn2 133 1.3 0.16 0.07", "134 Ga2Zn 134 1.7 1.38 1.38", "135 GaZn2 135 1.1 1.62 0.46", "136 Ga2Zn 136 2.2 1.09 0.73", "137 In3Zn 137 1.5 0.64 0.35", "138 In2GaZn 138 0.8 1.74 0.87", "139 InZn2 139 1.3 1.86 1.60", "140 InGaZn 140 1.2 2.43 2.22", "141 In2Ga 141 1.0 2.11 1.86", "142 In2Ga 142 1.7 1.30 1.01", "143 In2Zn2 143 0.7 1.06 0.00", "144 InGa2 144 1.5 1.48 1.36", "145 In3 145 0.7 2.33 2.11", "146 InGa2Zn 146 1.1 1.10 1.10", "147 In3 147 0.7 1.90 1.89", "148 InGaZn 148 1.5 1.25 1.25", "149 GaZn2 149 1.3 1.28 0.94", "150 In2Ga 150 0.5 2.42 2.42", "151 InGaZn 151 0.6 1.69 0.07", "152 In2Zn 152 0.8 1.86 1.86", "153 InGaZn2 135 2.7 1.62 3.82", "154 In2Zn 154 1.6 0.19 0.19", "155 In2GaZn 155 0.6 2.42 1.50", "156 In2Ga 156 1.3 1.20 0.65", "157 InGaZn 157 1.6 2.43 2.43", "158 GaZn2 158 1.0 2.38 1.70", "159 InZn2 159 1.3 1.61 1.61", "160 In2Ga 160 0.6 2.45 1.79", "161 Ga2Zn 161 0.6 3.53 3.53", "162 GaZn2 154 2.9 0.19 0.54", "163 Ga2Zn 163 0.6 3.94 3.94", "164 In2Ga 164 0.9 3.56 2.71", "165 InGa2 165 0.8 2.64 2.64", "166 In2Ga 166 1.4 1.61 1.61", "167 In2GaZn 167 1.1 2.56 2.56"], "after_a_plain_relaxation": {"mean_eV": 1.79, "standard_deviation_eV": 0.75, "mean_by_metals_eV": {"In2Zn2": "1.09 at 4 sites", "In3Zn": "1.13 at 3 sites", "In2Zn": "1.33 at 6 sites", "InGaZn2": "1.48 at 7 sites", "GaZn2": "1.52 at 10 sites", "InZn2": "1.53 at 3 sites", "In2GaZn": "1.88 at 5 sites", "In3": "1.92 at 3 sites", "InGa2": "1.98 at 8 sites", "In2Ga": "2.04 at 16 sites", "InGaZn": "2.05 at 18 sites", "Ga2Zn": "2.23 at 7 sites"}}}, "O_whose_plain_relaxation_failed_or_spanned_the_cell": {"In2Ga": 1}, "cell's_gap_eV": {"r²SCAN": 1.48, "HSE06": 2.58, "DD-PBE0": 4.12, "HISS": 3.45, "HSE06, relaxed": 2.63}, "lowest_at_charge_+2": [{"site": "O 143 (In2Zn2)", "its_metals_in_the_perfect_film_(and_how_many_O_each_has)": "Zn at 2.01 Å (4 O), Zn at 2.01 Å (4 O), In at 2.13 Å (5 O), In at 2.18 Å (5 O)", "film's_change": {"furthest_move": "Zn by 1.93 Å", "move_over_0.5_Å": "4 Zn, 16 O, 3 In and 2 Ga", "bonds_broken": "2 In–O, 1 Ga–O and 6 Zn–O", "bonds_made": "5 In–O, 3 Ga–O and 2 Zn–O"}, "atoms_within_3.5_Å_xyz": "In -0.02 -0.93 0.91; O -0.87 1.00 0.86; O 1.09 -1.58 -0.66; O 2.02 0.55 1.10; Zn 1.56 -0.31 -2.02; In 0.70 2.51 1.18; O -2.07 -1.80 -1.20; O 0.36 -1.17 2.93; O -1.13 -2.78 1.16; Ga -2.54 1.32 1.61; O 0.35 -0.59 -3.36; Ga 3.47 -0.08 0.06", "formation_energy_eV": {"r²SCAN": 2.64}, "notes": ["Here or in a minimum beside it the film itself has relaxed for good, for which 0.41 eV, from the search, was added to every method's energy."]}, {"site": "O 133 (In2Zn2)", "its_metals_in_the_perfect_film_(and_how_many_O_each_has)": "Zn at 1.90 Å (4 O), Zn at 2.01 Å (4 O), In at 2.16 Å (6 O), In at 2.25 Å (6 O)", "film's_change": {"furthest_move": "Zn by 1.14 Å", "move_over_0.5_Å": "5 Zn, 7 O and 1 In", "bonds_broken": "1 In–O, 1 Ga–O and 5 Zn–O", "bonds_made": "2 In–O, 1 Ga–O and 5 Zn–O"}, "atoms_within_3.5_Å_xyz": "O 0.60 -1.41 -0.48; In 0.39 -1.54 1.61; In 1.07 -0.24 -2.14; O -0.06 1.57 -1.98; Zn 0.06 2.67 -0.29; O -2.78 0.28 -0.62; O -0.34 2.48 1.58; O -0.81 -0.42 2.82; O 2.04 -0.29 2.36; Zn -0.25 -3.00 -0.85; Zn -2.80 -1.41 0.19; O -1.45 -2.67 0.81; O 2.91 0.59 -1.59; O 2.45 2.38 0.63", "formation_energy_eV": {"r²SCAN": 2.7, "DD-PBE0": 4.25, "HISS": 3.85}}, {"site": "O 133 (In2Zn2)", "its_metals_in_the_perfect_film_(and_how_many_O_each_has)": "Zn at 1.90 Å (4 O), Zn at 2.01 Å (4 O), In at 2.16 Å (6 O), In at 2.25 Å (6 O)", "film's_change": {"furthest_move": "Zn by 1.98 Å", "move_over_0.5_Å": "2 Zn, 2 In and 2 O", "bonds_broken": "1 In–O and 2 Zn–O", "bonds_made": "3 In–O and 2 Zn–O"}, "atoms_within_3.5_Å_xyz": "O 0.61 -1.30 -0.46; In 0.53 -1.55 1.70; Zn -2.14 -0.96 0.42; In 1.12 -0.18 -2.16; O -0.66 -0.12 2.64; O -2.61 0.48 -0.62; O 0.16 1.72 -2.21; O -1.28 -2.56 0.89; Zn -0.17 -2.94 -0.81; O 2.30 -0.53 2.29; In -1.92 1.88 -1.94; O 2.37 2.35 0.65; Zn 1.71 2.77 -1.12; O 2.86 1.08 -1.67", "formation_energy_eV": {"r²SCAN": 2.78}, "notes": ["Here or in a minimum beside it the film itself has relaxed for good, for which 0.34 eV, from the search, was added to every method's energy."]}], "lowest_at_charge_0,_from_214_starts": [{"site": "O 154 (In2Zn)", "trapped_electrons": {"of_the_highest_filled_level": "Zn with 2 O has 27% (and gains 0.55 e), In with 5 O has 15% (and gains 0.47 e)", "closest_of_those_metals": "Zn–In at 2.61 Å, against 3.21 in the perfect film"}, "film's_change": {"furthest_move": "Zn by 0.55 Å", "move_over_0.5_Å": "1 Zn"}, "atoms_within_3.5_Å_xyz": "Zn -1.47 -0.63 -0.51; In -0.39 1.56 -1.43; O -1.28 2.02 0.79; In -0.88 0.67 2.36; O -2.54 -0.35 1.28; O -1.83 -2.42 -0.91; O 1.42 2.69 -1.05; O 0.18 -0.93 3.15; O 0.94 1.02 -3.14; O 0.91 1.76 2.88", "formation_energy_eV": {"r²SCAN": 2.7, "HSE06": 2.49, "DD-PBE0": 2.58, "HISS": 2.78, "HSE06, relaxed": 2.49}}, {"site": "O 100 (InGaZn2)", "trapped_electrons": {"of_the_highest_filled_level": "In with 3 O has 21% (and gains 0.70 e), Zn with 2 O has 18% (and gains 0.43 e)", "closest_of_those_metals": "In–Zn at 2.54 Å, against 3.01 in the perfect film"}, "film's_change": {"furthest_move": "Ga by 1.54 Å", "move_over_0.5_Å": "1 Ga, 2 In, 6 O and 4 Zn", "bonds_broken": "3 In–O and 2 Zn–O", "bonds_made": "1 In–O, 1 Ga–O and 1 Zn–O"}, "atoms_within_3.5_Å_xyz": "Zn -1.57 -0.26 0.04; In -0.45 1.94 -0.54; Zn 1.75 -1.25 -0.87; O 0.47 -1.46 -2.17; O 2.28 -1.38 0.90; O -1.93 -2.10 -0.32; O 0.11 -0.91 2.85; O -2.55 0.27 1.66; Ga 1.31 -2.18 2.24; O 1.32 3.12 -0.51", "formation_energy_eV": {"r²SCAN": 2.76, "HSE06": 2.41, "DD-PBE0": 2.48, "HISS": 2.65, "HSE06, relaxed": 2.4}}], "level_(+2/0)_from_the_conduction_edge_eV": {"r²SCAN": 0.03, "HSE06": -0.24, "DD-PBE0": -0.84, "HISS": -0.54, "HSE06, relaxed": -0.28}, "methods_agree_on_its_sign": false, "notes": ["In the search, the defect was undone at 72 minima of charge +2, and gains of up to 1.98 eV were added back at 64 of all 593.", "In the search's r²SCAN a refused minimum lay 0.67 eV (49% of the long-range barrier) under the lowest site, in a film that had relaxed for good, with the gain that was then known added back. It wasn't kept, as its own or a neighbouring minimum's test found a still lower film, though it may not have taken all that gain.", "In the search's r²SCAN a refused minimum lay 0.18 eV (13% of the long-range barrier) under the lowest site, in a film that had relaxed for good, with the gain that was then known added back. It wasn't kept, as its own or a neighbouring minimum's test found a still lower film, though it may not have taken all that gain.", "After those tests another refused minimum of that sort lay 0.13 eV (10% of the long-range barrier) under the lowest that is kept, in the search's r²SCAN. It didn't have the full tests, which most such minima fail.", "Of the minima that the fit picked, 1 was converged and kept."], "run_times": ["rough r²SCAN relaxations of a search, in our DFT code, 112 runs (167 atoms): 437 to 2,248 s each on 4 vCPUs (AMD EPYC, Intel Xeon).", "relaxations with a learned potential, and not DFT, 2 runs (167 atoms): 79 to 81 s each on one shared H100.", "anneals by molecular dynamics, and relaxations with a learned potential, and not DFT, 2 runs (167 atoms): 233 to 254 s each on one shared H100.", "r²SCAN single points at the search's sites, with the search for lower states, in our DFT code, 8 runs (167 atoms): 10 to 110 s each on one H100.", "r²SCAN relaxation and single point, in our DFT code, 14 runs (167 to 168 atoms): 172 to 839 s each on 8 vCPUs (AMD EPYC, Intel Xeon).", "single points in HSE06, DD-PBE0, HISS, with the search for lower states, in our DFT code, 29 runs (167 atoms): 41 to 65 s each on one H100.", "HSE06 relaxation and single point, in our DFT code, 13 runs (167 atoms): 23 to 40 s each on one H100.", "single points in HSE06, DD-PBE0, HISS, with the search for lower states, in our DFT code (168 atoms): 52 s on one H200.", "HSE06 relaxation and single point, in our DFT code (168 atoms): 23 s on one H200.", "rough r²SCAN relaxations of a search, in our DFT code (168 atoms): 61 s on 8 vCPUs (AMD EPYC).", "single points in r²SCAN, HSE06, DD-PBE0, HISS, with the search for lower states, in our DFT code (168 atoms): 151 s on one H200.", "single points in HSE06, with the search for lower states, in our DFT code (168 atoms): 49 s on one H200.", "the whole cell's rough r²SCAN force constants, by finite differences, in our DFT code, 26 runs (167 atoms): 139 to 200 s each on one H100.", "r²SCAN saddle search and single point, in our DFT code, 16 runs (167 atoms): 235 to 633 s each on 8 vCPUs (AMD EPYC, Intel Xeon).", "HSE06 saddle search and single point, in our DFT code, 16 runs (167 atoms): 36 to 71 s each on one H100.", "the molecule O₂ in each method, in our DFT code (2 atoms): 75 s on one H200."]}